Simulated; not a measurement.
{"formula": "SrCoZn3", "space_group": "Pm-3m", "property": "magnetic ordering temperature, exchange couplings and magnons", "method": {"name": "r²SCAN linear response, with a classical Monte Carlo", "program": "The DFT code and UppASD 6.0.2"}, "notes": ["The spins are turned slightly, with all the electrons free to relax, and the energy is mapped on E = −Σ J e·e over pairs of unit vectors, so a positive J favours parallel spins.", "The Curie–Weiss temperature is much rougher than an ordering temperature, and can have the wrong sign where couplings compete.", "A coupling's neighbours are the number of such pairs that an atom of its first site has, on average.", "The remaining notes are on the crystal's structure and ground state.", "r²SCAN puts the magnetic metals Cr, Fe and Co too low in energy beside many of their compounds, so one that has been made can seem unstable, most of all where that element is among its competing phases."], "caution": "Some of these results are doubtful; see the notes after them.", "structure": {"cell": {"a": 4.634}, "sites": [["Sr", "1a", 0, 0, 0], ["Co", "1b", 0.5, 0.5, 0.5], ["Zn", "3c", 0, 0.5, 0.5]], "relaxed_in": "r²SCAN", "starting_structure": "a calculated one from the Alexandria database"}, "values": {"neel_temperature_K": 136, "mean_field_temperature_K": 345, "curie_weiss_temperature_K": -247, "model_keeps_the_order": true, "magnon_bandwidth_meV": 183, "mean_spins_by_hirshfeld_partitioning_μB": {"Co": 1.05}, "chief_couplings": [{"pair": "Co–Co", "distance_Å": 4.63, "neighbours": 6, "spins": "opposed", "J_meV": -17.4}, {"pair": "Co–Co", "distance_Å": 6.55, "neighbours": 12, "spins": "parallel", "J_meV": 1.7}, {"pair": "Co–Co", "distance_Å": 8.03, "neighbours": 8, "spins": "opposed", "J_meV": 1.0}, {"pair": "Co–Co", "distance_Å": 10.36, "neighbours": 24, "spins": "opposed", "J_meV": 0.8}, {"pair": "Co–Co", "distance_Å": 11.35, "neighbours": 24, "spins": "parallel", "J_meV": -0.27}]}, "ground_state": {"method": "r²SCAN", "program": "dft", "energy_above_hull_meV_per_atom": 126, "magnetic_order": "antiferromagnetic"}, "notes_on_the_results": {"notes": ["The state that began with all its spins parallel has lost its moments, and lies 37 meV per spin above this order in r²SCAN, which is far less than parallel spins do in the model. So its spins don't follow the model, and none of these values can be relied on.", "In this calculation it is a metal. The spins of Co are given the atoms' own moments, by Hirshfeld's partitioning, since the DFT code's figure for the moment that turns with each is much smaller, or of the other sign. The magnons depend on that choice, and are rough.", "All of one atom's couplings add up to: Co +89.2 meV. In such a sum each counts as positive where it favours this order. The model fades them out between 12 and 24 Å, and each sum is of the faded ones, though the chief couplings are given whole. In the model, parallel spins lie 77 meV per spin above this order, with the structure held.", "Cooled in UppASD, the model ends in a spiral or canted state, 0.06 meV per spin below this order. That gain is only 0.1% of the cooled state's energy. In that state the Co–Co pairs at 4.63 Å that are opposed in this order have a mean cosine of −0.96, and the Co–Co pairs at 10.36 Å that are opposed in this order have a mean cosine of −0.80. That is so near to this order that it counts as the same. But the DFT code, with all the couplings that its k-mesh gives and none faded out, warned that the order is unstable. So it is doubtful that the order holds, though the model keeps it.", "Moments this small change their size as they turn, which the model leaves out, so the temperatures may be wrong by a factor of two or more. Couplings that oppose this order cancel 33% of those that favour it. The Monte Carlo's figure is sensitive to errors in that share.", "The magnons are from linear spin-wave theory without anisotropy, and the long waves depend too much on distant couplings to be settled. The higher magnons would be broadened by the electrons' spin flips. The model holds these small moments at a fixed size, so its magnons may be far off.", "The response is on a k-mesh of 432 points, with a smearing of 0.1 eV.", "A metal's distant couplings converge slowly. In our test on 142 metals of up to 16 atoms, by the force theorem, a k-mesh 1.5 times as fine, with the couplings faded out by 36 Å, changed the mean-field temperature by a median 1%. It changed those stiffnesses and magnon speeds that we would give as values by a median 3%, and one in ten by over 14%, and it reversed the order's stability against small turns in 9 of the metals.", "The remaining notes are on the crystal's structure and ground state.", "Only some starts reach its moments, and DFT often gives such a metal moments that the real one lacks, so this one's may not be real."]}, "run_times": {"this_property": ["r²SCAN single point (10 atoms, 4×4×4 k-mesh, spin-polarised, light settings): 9 s on 4 vCPUs (Intel Xeon).", "r²SCAN single point with exchange couplings (10 atoms, 432 k-points, spin-polarised): 7.9 min on 4 vCPUs (Intel Xeon).", "UppASD, classical Heisenberg Monte Carlo temperature scan with the model's ground state and spin waves (2 spins and 586 couplings per cell, supercells of some thousands of spins): 18 min on 2 vCPUs (AMD EPYC).", "UppASD, classical Heisenberg Monte Carlo temperature scan with the model's ground state and spin waves, repeated with runs 16 times as long (2 spins and 586 couplings per cell, supercells of some thousands of spins): 20 min on 16 vCPUs (Intel Xeon).", "Together these used 6.5 vCPU-hours."]}}